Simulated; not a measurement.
{"material": "Nb₃Au on CdS(0001)", "family": "metallic compounds on III–V and II–VI semiconductors", "design": {"semiconductor": "CdS", "face": "(0001)", "contact": "Nb3Au"}, "name": "Nb₃Au on CdS(0001)", "semiconductor": "CdS", "semiconductor_face": "(0001)", "contact": "Nb3Au", "contact_structure": "relaxed from COD 1510254", "contact_space_group": "Pm-3n", "spin": "none, so any magnetic order is left out", "terminating_element": null, "segregated_element": null, "method": "Periodic cells of alternating semiconductor and contact, each with two interfaces and its own orientation of the contact, which takes the strain. The learned potential PET-MAD chose each cell's endings and arrangement. Our DFT code then relaxed all but the semiconductor's middle in r²SCAN (PAW, 480 eV). A barrier joins r²SCAN's Fermi level to the bulk's HSE06 band edges through the electrostatic potential in that middle, with spin–orbit coupling in the valence edge. It is the named face's, and the interface energy is the mean of that face's and the opposite one's. The interface energy is against the bulk semiconductor and the strained contact, whose strain energy is the learned potential's, at the chemical potentials given, which are in the middle of any range that is left free, and against the pure element for any added atoms. That with no reservoir has each cell at the potentials that favour it least, of those that the two crystals allow. A relaxation has settled once its forces are under 0.12 eV/Å and the next step promises under 0.03 eV, or once they are under 0.35 eV/Å and two steps have gained under 0.03 eV.", "check_against_measurements": {"summary": "This method failed its comparison with measurements on such contacts. Against 47 published barriers of cleanly laid contacts on III–V crystals, nearly all pure metals and two on an antimony-covered face, it was 0.30 eV off (root mean square), and 0.19 eV too low on average. The difference between two contacts on one crystal was 0.22 eV off, which is worse than the 0.17 eV of predicting none, though the difference between two semiconductors under one metal did beat that. These compounds, the ordered alloys and interface energies are unchecked. So these values are this method's, and aren't known to be a real contact's.", "properties": {}}, "notes": ["on this polar face the barrier is rough, as the potential's slope in the semiconductor's middle is followed in a straight line to the face", "every interface is clean and at 0 K; the search lets the outer 3 to 4 Å of each crystal mix, which for a reactive metal can take up most or all of the contact, as that may be only 11 Å thick", "the search is short and can miss the lowest arrangement, and the barriers have no image lowering or band bending", "the k-mesh is shifted to leave out the zone's centre, so states at a band's very edge aren't sampled; a negative barrier means that the Fermi level lies in the band, and its size is rough", "VASP supplied the band edges' small steps from the k-mesh to the true extrema, and the spin–orbit shift", "the search could add or remove outer atoms, so the element that meets the contact needn't be the one that usually ends this face", "the comparison with measurements above has no II–VI crystal; in a separate one, electron barriers on ZnS, ZnTe and CdTe were nearly 0.4 eV too low"], "caution": "Some of these results are doubtful; see the notes after them.", "electron_barrier_eV": 0.08, "hole_barrier_eV": 2.08, "hse06_band_gap_eV": 2.16, "interface_energy_J_per_m2": -0.26, "interface_energy_with_no_reservoir_J_per_m2": 0.66, "values_are": "means over the cells", "cells_without_a_result": 0, "barrier_standard_error_eV": 0.14, "barrier_standard_error_is": "from the 0.14 eV by which such a contact's cells usually scatter", "chemical_potentials_against_the_elements_eV": {"Cd": -0.81, "S": -0.81, "Nb": -0.09, "Au": -0.26}, "cells": [{"contact_face": "(111)", "contact_strains_percent": [-2.1, -2.1], "area_angstrom2": 45.2, "formula": "Au9Cd20Nb31S26", "electron_barrier_eV": 0.08, "hole_barrier_eV": 2.08, "interface_energy_J_per_m2": -0.26, "rough_electron_barrier_at_the_opposite_face_eV": 0.94, "k_mesh": [4, 4, 1], "largest_force_eV_per_angstrom": 0.099, "relaxation_settled": true, "thickest_mixed_layer_angstrom": 0.3, "contact_atoms": 40, "contact_atoms_over_3.6_angstrom_from_the_semiconductors": 26, "structure_from_the_learned_potential": {"lattice_angstrom": [[0.0, 7.223, 0.0], [-6.256, -3.612, 0.0], [2.313, -1.153, 40.657]], "species": ["Nb", "Nb", "Nb", "Au", "Nb", "Nb", "Nb", "Au", "Nb", "S", "Nb", "Nb", "S", "S", "S", "Cd", "Cd", "S", "S", "S", "Cd", "Cd", "Cd", "S", "S", "S", "Cd", "Cd", "Cd", "S", "S", "S", "Cd", "Cd", "Cd", "S", "S", "S", "Cd", "Cd", "Cd", "S", "S", "S", "Cd", "Cd", "Cd", "S", "S", "S", "Cd", "Cd", "Cd", "S", "S", "S", "S", "Nb", "Nb", "Nb", "Nb", "Au", "Nb", "Nb", "Nb", "Au", "Nb", "Nb", "Nb", "Au", "Nb", "Nb", "Nb", "Au", "Nb", "Nb", "Nb", "Au", "Nb", "Nb", "Nb", "Au", "Nb", "Nb", "Nb", "Au"], "cartesian_positions_angstrom": [[-2.533, 5.45, -17.151], [-0.922, 2.72, -17.059], [-5.67, 1.834, -17.012], [-3.057, 0.803, -16.138], [-3.527, 3.472, -15.812], [-0.409, 0.188, -15.468], [-5.148, -0.883, -15.406], [-1.177, 4.642, -14.932], [-4.9, 1.913, -13.944], [-4.535, 4.401, -13.894], [-1.603, 2.019, -13.905], [-3.194, -0.734, -13.474], [-5.841, -0.231, -13.016], [-0.793, -0.29, -13.024], [-3.266, 1.601, -12.14], [-2.402, 4.278, -11.475], [-3.915, -0.674, -10.753], [-6.242, 3.624, -9.14], [-2.06, 3.643, -9.008], [-4.187, -0.01, -8.477], [-4.234, 2.562, -8.092], [-0.104, 2.252, -8.048], [-1.871, 6.029, -8.016], [-6.256, -1.204, -5.5], [-2.085, 6.019, -5.5], [-4.17, 2.408, -5.5], [-4.17, 0.0, -4.666], [0.0, 0.0, -4.666], [-2.085, 3.612, -4.666], [-4.17, 0.0, -2.112], [0.0, 0.0, -2.112], [-2.085, 3.612, -2.112], [-6.256, -1.204, -1.277], [-2.085, 6.019, -1.277], [-4.17, 2.408, -1.277], [-6.256, -1.204, 1.277], [-2.085, 6.019, 1.277], [-4.17, 2.408, 1.277], [-4.17, 0.0, 2.112], [0.0, 0.0, 2.112], [-2.085, 3.612, 2.112], [-4.17, 0.0, 4.666], [0.0, 0.0, 4.666], [-2.085, 3.612, 4.666], [-6.256, -1.204, 5.5], [-2.085, 6.019, 5.5], [-4.17, 2.408, 5.5], [-2.124, -1.212, 8.042], [-4.108, 2.433, 8.1], [-6.211, -1.17, 8.084], [0.01, 7.224, 8.668], [-2.026, 3.642, 8.882], [-4.104, 0.04, 9.059], [-0.693, -0.215, 11.15], [-0.988, 3.792, 11.612], [-4.119, 4.772, 11.705], [-3.368, 1.508, 11.758], [-4.94, -0.25, 11.873], [-2.131, 5.84, 12.756], [-1.035, 1.569, 12.788], [-5.26, 2.738, 12.793], [-2.815, 3.386, 13.992], [-0.163, 4.294, 14.167], [-4.931, -1.997, 14.188], [-3.331, 0.614, 14.215], [-0.721, -0.239, 15.049], [-1.124, 2.445, 15.874], [-4.469, 2.382, 15.882], [-2.836, 5.307, 15.876], [-4.899, -0.236, 16.592], [-2.237, 0.682, 17.392], [-5.439, -2.988, 17.393], [-0.758, 5.212, 17.388], [-2.812, 3.376, 18.113], [-3.375, -1.085, 18.928], [-0.154, 2.489, 18.941], [-4.915, 1.522, 18.941], [-0.733, -0.245, 19.717], [-4.335, 4.248, 20.454], [-1.322, 4.273, 20.475], [-2.818, 1.641, 20.492], [-4.903, -0.229, 21.279], [-5.46, 2.517, 22.105], [-2.266, -1.099, 22.077], [-0.723, 1.488, 22.031], [-2.827, 3.401, 22.799]]}, "structure_relaxed_in_r2scan": {"lattice_angstrom": [[0.0, 7.223, 0.0], [-6.256, -3.612, 0.0], [2.413, -1.178, 40.857]], "species": ["Nb", "Nb", "Nb", "Au", "Nb", "Nb", "Nb", "Au", "Nb", "S", "Nb", "Nb", "S", "S", "S", "Cd", "Cd", "S", "S", "S", "Cd", "Cd", "Cd", "S", "S", "S", "Cd", "Cd", "Cd", "S", "S", "S", "Cd", "Cd", "Cd", "S", "S", "S", "Cd", "Cd", "Cd", "S", "S", "S", "Cd", "Cd", "Cd", "S", "S", "S", "Cd", "Cd", "Cd", "S", "S", "S", "S", "Nb", "Nb", "Nb", "Nb", "Au", "Nb", "Nb", "Nb", "Au", "Nb", "Nb", "Nb", "Au", "Nb", "Nb", "Nb", "Au", "Nb", "Nb", "Nb", "Au", "Nb", "Nb", "Nb", "Au", "Nb", "Nb", "Nb", "Au"], "cartesian_positions_angstrom": [[-2.559, 5.544, -17.177], [-0.957, 2.75, -17.102], [-5.692, 1.916, -17.075], [-3.085, 0.866, -16.058], [-3.557, 3.529, -15.778], [-0.413, 0.216, -15.447], [-5.236, -0.819, -15.375], [-1.196, 4.646, -14.972], [-4.97, 1.948, -13.861], [-4.582, 4.423, -13.876], [-1.597, 2.064, -13.814], [-3.135, -0.82, -13.545], [-5.843, -0.206, -12.936], [-0.806, -0.252, -12.99], [-3.299, 1.507, -12.158], [-2.228, 4.244, -11.545], [-3.912, -0.833, -10.788], [-6.242, 3.622, -9.121], [-2.047, 3.643, -9.015], [-4.182, -0.014, -8.531], [-4.218, 2.554, -8.104], [-0.093, 2.267, -8.048], [-1.893, 6.029, -8.023], [-6.256, -1.204, -5.5], [-2.085, 6.019, -5.5], [-4.17, 2.408, -5.5], [-4.17, 0.0, -4.666], [0.0, 0.0, -4.666], [-2.085, 3.612, -4.666], [-4.17, 0.0, -2.112], [0.0, 0.0, -2.112], [-2.085, 3.612, -2.112], [-6.256, -1.204, -1.277], [-2.085, 6.019, -1.277], [-4.17, 2.408, -1.277], [-6.256, -1.204, 1.277], [-2.085, 6.019, 1.277], [-4.17, 2.408, 1.277], [-4.17, 0.0, 2.112], [0.0, 0.0, 2.112], [-2.085, 3.612, 2.112], [-4.17, 0.0, 4.666], [0.0, 0.0, 4.666], [-2.085, 3.612, 4.666], [-6.256, -1.204, 5.5], [-2.085, 6.019, 5.5], [-4.17, 2.408, 5.5], [-2.26, -1.225, 8.053], [-4.233, 2.29, 8.091], [-6.256, -1.29, 8.027], [-0.089, 7.126, 8.691], [-2.13, 3.543, 8.673], [-4.272, -0.077, 9.227], [-0.692, -0.142, 11.313], [-1.312, 3.794, 11.132], [-4.251, 5.147, 11.916], [-3.377, 1.516, 11.909], [-5.362, 0.174, 12.042], [-1.997, 5.661, 12.845], [-1.012, 1.811, 12.814], [-5.135, 2.935, 12.889], [-2.69, 3.437, 14.231], [0.035, 4.369, 14.542], [-4.83, -1.886, 14.404], [-3.29, 0.703, 14.373], [-0.666, -0.149, 15.112], [-1.063, 2.487, 16.179], [-4.317, 2.456, 16.162], [-2.74, 5.354, 16.141], [-4.792, -0.21, 16.839], [-2.166, 0.696, 17.592], [-5.367, -2.921, 17.545], [-0.618, 5.246, 17.572], [-2.721, 3.444, 18.35], [-3.266, -1.064, 19.175], [-0.073, 2.518, 19.176], [-4.82, 1.575, 19.133], [-0.651, -0.196, 19.916], [-4.266, 4.282, 20.675], [-1.2, 4.336, 20.697], [-2.714, 1.686, 20.731], [-4.819, -0.189, 21.485], [-5.363, 2.566, 22.327], [-2.183, -1.068, 22.3], [-0.662, 1.528, 22.252], [-2.728, 3.456, 23.036]]}}], "notes_on_the_results": {"notes": ["in cell 1 the two interfaces together are rich in the semiconductor's anions, as the search could choose among a face's endings and add atoms; a real contact with fewer to draw on could have another barrier", "at electron barriers under 0.18 eV the Fermi level is inside r²SCAN's own conduction band, whose electrons may hold the barrier up", "a negative interface energy may mean that the two crystals gain by reacting, or may come from where a free chemical potential was put in its range. The barrier is that of the arrangements found, and another search could give a different one", "the search could add or remove atoms at the chemical potentials given, as if from a reservoir, and the interface energy includes what that gained; had the two crystals been their only source, with pure elements left over, the same cells would give 0.66 J/m², or less if those elements reacted in turn", "the calculated gap is 0.2 to 0.4 eV narrower than the measured one"]}, "run_times": ["structure search with the learned potential PET-MAD, 2 runs (86 to 146 atoms): 350 to 1,151 s each on 16 vCPUs (AMD EPYC, Intel Xeon).", "r²SCAN relaxation in our DFT code (86 atoms): 139 s on 16 vCPUs (AMD EPYC).", "r²SCAN single point in our DFT code (86 atoms): 294 s on 16 vCPUs (Intel Xeon)."]}